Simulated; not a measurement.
{"subject": "A step of wet etching: the Zn–O bond of Zn(OH)(H₂O)₂–OZn(OH)(H₂O)₂, attacked in water by F⁻, with 3 further water molecules", "context": "The cluster is a free molecule that stands for one site of an oxide of In, Ga, Zn or Sn, such as IGZO or ITO, with no lattice to hold it. A metal starts with at most four neighbours here, fewer than it has in many solids, and so may react far more easily than its film. Its levels include its uptake of water, which is taken to be fast, so they aren't like for like with a nonmetal's. It can take up only the case's own few waters, which it shares with any second metal, so it may still have too few. The etchant is met in ammonium fluoride and buffered HF. Clusters and etchants are crossed systematically, so this needn't be a workable etch, and one step's rate isn't a film's etch rate.", "cluster_smiles": "[OH][Zn](<-[OH2])(<-[OH2])[O:2][Zn:1]([OH])(<-[OH2])<-[OH2]", "etchant_smiles": "[F-:3]", "numbered_atoms": "1 is the centre, 2 leaves it, and 3 or an atom like it attacks. Protons on N, O, S and halogens are free to move, so the names are of the starting forms.", "total_charge": -1, "method": {"search": "A learned potential (OrbMol-v2), with a correction for the solvent that we fitted to DFT, searched at random for the complexes, intermediates and saddles, with protons passing directly or by way of the other molecules. It kept only paths on which the named etchant breaks the named bond, though a water may bind the centre too, and which leave the cluster's other bonds whole. So an attack by another of the molecules, on another bond or on a capping group may be faster. It also left out structures with a further bridge to a metal, which can be much lower. Most of that search ran on a quicker network that we taught to copy the potential, which then refined the lowest. A second search tried more of the waters on each metal, and other ways of sharing them and their protons, at the minima and saddles of the likelier paths, and a third did so again at those that then seemed to decide the barrier. DFT converged those that seemed clearly lower, and ωB97M-V chose among them. B3LYP-D4 binds each of a metal's ligands about 10 kJ/mol more weakly than ωB97M-V. That, and its liking for H₃O⁺, were then allowed for in choosing those forms, the paths and the side wells. All structures are closed shells, so no path by way of radicals, or of the solid's own electrons and holes, was searched.", "structures_and_vibrations": "B3LYP-D4 in PySCF, in a C-PCM continuum of water with SMD's radii (but at least 2 Å for metals), then converged the lowest candidates, followed each saddle downhill to both its ends by relaxations in short steps, and gave the vibrations, by differences of its forces. Its basis is def2-SVP on H to F, and def2-TZVP on heavier atoms without the main groups' f functions, with diffuse functions on N, chalcogens and halogens. Every structure, vibration and energy here is from DFT or beyond. ", "energies": "Final energies are single points by PySCF, in the def2-TZVPD basis with density fitting, in SMD's continuum of water at 25 °C, with SMD18's radii for Br and I and at least 2 Å for each metal. Elements past Kr have def2's scalar-relativistic core potentials, and there is no other relativity, no spin–orbit coupling and no counterpoise correction. The second continuum is C-PCM, with 1.2 times the van der Waals radii (1.32 Å for H, and at least 2.4 Å for metals) and no surface tensions. The values in a vacuum are on the same structures. There most ions with two or more negative charges don't bind their last electrons, which only the basis holds in. CCSD(T) is a composite estimate of its basis limit in a vacuum, with ωB97M-V's solvation energy added: Hartree–Fock in quadruple zeta, MP2's correlation extrapolated from triple and quadruple zeta (both by PySCF), and Psi4's DLPNO-CCSD(T) less its local MP2 in triple zeta, with its normal cut-offs, but for a tight one on pairs and looser ones on triples. The bases are jun-cc-pV(n+d)Z for H, B to F and Al to Cl, cc-pwCVnZ for the d block, and aug-cc-pwCVnZ less its highest diffuse shell for the heavier p block, with core potentials from Cu on. The d block's outer cores and the heavier p block's d shells are correlated, and other cores are frozen. On 14 small reactions of ours, the local approximation was 0.014 eV (0.6% of their mean size) from canonical CCSD(T) on average, and at most 0.04 eV (3%), and bound every complex a little too weakly.", "charges_and_bond_orders": "Charges, Wiberg's bond orders (both in intrinsic atomic orbitals) and frontier levels are ωB97M-V's in SMD. Atoms are numbered by their lines in that point's own structure, and angles are in degrees.", "free_energies": "A free energy adds to each method's energy the zero-point and thermal terms of a rigid rotor and harmonic oscillator, with Grimme's free-rotor entropy for soft modes, at 1 mol/L. Each state is the lowest arrangement that was found for it, with no symmetry number or entropy of conformers, so values are for one bond. Changes of conformer and of hydrogen bonds, the moves of protons away from an intermediate's centre or within the reactants' and products' complexes, and a metal's uptake of water are all taken to be fast.", "barriers_and_rates": "The barrier is the largest rise in free energy along the path, from the separate reactants, their complex, or any intermediate that is reached before that rise's top. B3LYP-D4, with estimated thermal terms, judges which minima off the path are so reached. But where such a minimum seemed deep enough to raise the barrier, and its way in lay within about 30 kJ/mol of that top, ωB97M-V at 25 °C settles it for all methods. Every method's barrier is along the path that is lowest by ωB97M-V, which needn't be its own lowest. Rates are Eyring's, with no tunnelling or recrossing. The continuum is that of pure water at 25 °C at every temperature, which is a rough stand-in for a hot or concentrated bath, and its own entropy is counted in the energy. Bringing molecules together costs a gas's entropy here, so a barrier from the separate reactants probably grows too fast with temperature, by roughly 15 kJ/mol in 100 K, and these rates give no reliable activation energy."}, "known_errors": "These calculations missed their check against measurements, in every method. On 31 measured rates of molecules in water, ωB97M-V's barriers are 13 kJ/mol (17%) off on average, which is over a hundredfold in rate. It orders 49 of 53 clearly different pairs of molecules' rates rightly, but its differences are about as far off as the measured ones are large. Against 19 etch rates of Si, Ge and their compounds, each taken as one site's barrier, it's 27 kJ/mol (30%) off, and orders only 16 of 21 clear pairs rightly, so it doesn't predict selectivities. Its 22 activation energies are 30 kJ/mol (51%) too low on average. No molecule tested an oxidation, fluoride's attack on Si, or any bond of Si or Ge but Si–O, and nothing tested HfO₂, ZrO₂, a low-k film or any III–V compound but AlN. For metals, ωB97M-V's barriers are 15 kJ/mol (29%) too low on average for eight exchanges on dissolved Al and Ga. Against nine etch rates of metals' oxides they are 44 (54%) too low, and order only 8 of 14 clear pairs rightly. In our own tests, three new searches in place of the one, with an earlier and less thorough way of following them up, moved 102 barriers by 4 kJ/mol (6%) on average, 13 of them by over 10, and by at most 26. Converging and vibrating the structures again in a triple-zeta basis on every atom moved 21 smaller cases' barriers by 1.2 kJ/mol (1.4%) on average, and by at most 4. The forces leave out the grid's response. Adding it, on a finer grid, moved 34 structures' free energies by 0.3 kJ/mol on average (0.4% of a typical barrier), and by at most 3.", "separate_reactants": {"about": "The zero of every level is the cluster alone at 1 mol/L, and the etchant together with its waters at 1 mol/L, each in the continuum. The cluster's form has OH(Zn) and OH(Zn)(Zn) in place of the named form's O(Zn)(Zn) and OH₂(Zn), since none was found that is clearly lower by ωB97M-V. Its metal has taken up no more water there, so the other levels include any that it then binds.", "cluster": {"centre": "Zn6", "centre's_charge": 1.54, "centre's_neighbours": [{"atoms": "Zn6–O5", "group": "OH(Zn), which leaves", "length_ang": 2.0, "bond_order": 0.16, "charge": -1.17, "hydrogen_bonds_accepted": 0}, {"atoms": "Zn6–O7", "group": "OH", "length_ang": 1.952, "bond_order": 0.21, "charge": -1.08, "hydrogen_bonds_accepted": 1, "angle_from_the_leaving_atom": 105}, {"atoms": "Zn6–O8", "group": "OH₂", "length_ang": 2.078, "bond_order": 0.12, "charge": -0.81, "hydrogen_bonds_accepted": 0, "angle_from_the_leaving_atom": 111}, {"atoms": "Zn6–O9", "group": "OH", "length_ang": 1.949, "bond_order": 0.21, "charge": -1.08, "hydrogen_bonds_accepted": 1, "angle_from_the_leaving_atom": 101}], "highest_filled_eV": -10.229, "lowest_empty_eV": 0.43, "imaginary_modes_counted_as_real_per_cm": ["68i"]}, "etchant_with_its_waters": {"molecules": "F⁻ + 3 H₂O", "highest_filled_eV": -11.043, "imaginary_modes_counted_as_real_per_cm": ["44i"]}}, "mechanism": "binding first: the metal takes a new group, beside its waters or in place of one, and the bond breaks afterwards", "lowest_path_found": [{"point": "the reactants' complex", "molecules": "Zn₂H₁₀O₇ + F⁻ + 3 H₂O", "free_energy_at_25_C_kJ_per_mol": {"ωB97M-V": -1.5, "PBE0-D3(BJ)": -8.8, "r²SCAN-D4": -13.1, "LC-ωPBE-D3(BJ)": 1.5, "ωB97M-V in C-PCM": -14.7}, "energy_without_thermal_terms_by_ωB97M-V_kJ_per_mol": -84.9, "centre": "Zn6", "centre's_charge": 1.53, "centre's_neighbours": [{"atoms": "Zn6–O5", "group": "OH(Zn), which leaves", "length_ang": 1.986, "bond_order": 0.17, "charge": -1.19, "hydrogen_bonds_accepted": 0}, {"atoms": "Zn6–O7", "group": "OH", "length_ang": 1.982, "bond_order": 0.18, "charge": -1.01, "hydrogen_bonds_accepted": 2, "angle_from_the_leaving_atom": 103}, {"atoms": "Zn6–O8", "group": "OH₂", "length_ang": 2.09, "bond_order": 0.11, "charge": -0.86, "hydrogen_bonds_accepted": 0, "angle_from_the_leaving_atom": 103}, {"atoms": "Zn6–O9", "group": "OH", "length_ang": 1.927, "bond_order": 0.24, "charge": -1.21, "hydrogen_bonds_accepted": 0, "angle_from_the_leaving_atom": 120}]}, {"point": "saddle 1", "what": "Between the two ends of its descents, Zn6–F10 forms.", "unstable_mode_per_cm": "92i", "that_mode_mostly_changes": ["Zn6–F10"], "free_energy_at_25_C_kJ_per_mol": {"ωB97M-V": 17.5, "PBE0-D3(BJ)": 17.2, "r²SCAN-D4": 9.1, "LC-ωPBE-D3(BJ)": 26.8, "ωB97M-V in C-PCM": 5.0}, "energy_without_thermal_terms_by_ωB97M-V_kJ_per_mol": -65.7, "centre": "Zn6", "centre's_charge": 1.54, "centre's_neighbours": [{"atoms": "Zn6–O5", "group": "OH(Zn), which leaves", "length_ang": 1.97, "bond_order": 0.19, "charge": -1.16, "hydrogen_bonds_accepted": 0}, {"atoms": "Zn6–O7", "group": "OH₂", "length_ang": 2.145, "bond_order": 0.1, "charge": -0.86, "hydrogen_bonds_accepted": 0, "angle_from_the_leaving_atom": 94}, {"atoms": "Zn6–O8", "group": "OH", "length_ang": 1.932, "bond_order": 0.24, "charge": -1.13, "hydrogen_bonds_accepted": 1, "angle_from_the_leaving_atom": 122}, {"atoms": "Zn6–O9", "group": "OH₂", "length_ang": 2.089, "bond_order": 0.12, "charge": -0.85, "hydrogen_bonds_accepted": 0, "angle_from_the_leaving_atom": 118}, {"atoms": "Zn6–F10", "group": "F", "length_ang": 2.442, "bond_order": 0.05, "charge": -0.73, "hydrogen_bonds_accepted": 3, "angle_from_the_leaving_atom": 86}]}, {"point": "intermediate 1", "what": "an intermediate with the bond whole, and a new group other than water on the metal", "molecules": "Zn₂H₈O₆F⁻ + 4 H₂O", "free_energy_at_25_C_kJ_per_mol": {"ωB97M-V": -3.5, "PBE0-D3(BJ)": -8.5, "r²SCAN-D4": -14.0, "LC-ωPBE-D3(BJ)": 3.1, "ωB97M-V in C-PCM": -27.0}, "energy_without_thermal_terms_by_ωB97M-V_kJ_per_mol": -91.4, "centre": "Zn6", "centre's_charge": 1.55, "centre's_neighbours": [{"atoms": "Zn6–O5", "group": "OH(Zn), which leaves", "length_ang": 2.002, "bond_order": 0.16, "charge": -1.11, "hydrogen_bonds_accepted": 1}, {"atoms": "Zn6–O7", "group": "OH₂", "length_ang": 2.079, "bond_order": 0.13, "charge": -0.87, "hydrogen_bonds_accepted": 0, "angle_from_the_leaving_atom": 97}, {"atoms": "Zn6–O9", "group": "OH", "length_ang": 1.933, "bond_order": 0.23, "charge": -1.1, "hydrogen_bonds_accepted": 1, "angle_from_the_leaving_atom": 107}, {"atoms": "Zn6–F10", "group": "F", "length_ang": 1.929, "bond_order": 0.17, "charge": -0.83, "hydrogen_bonds_accepted": 1, "angle_from_the_leaving_atom": 113}]}, {"point": "saddle 2", "what": "Between the two ends of its descents, Zn6–O5 breaks.", "unstable_mode_per_cm": "76i", "that_mode_mostly_changes": ["O5–Zn6"], "free_energy_at_25_C_kJ_per_mol": {"ωB97M-V": 27.3, "PBE0-D3(BJ)": 23.8, "r²SCAN-D4": 15.5, "LC-ωPBE-D3(BJ)": 33.9, "ωB97M-V in C-PCM": 9.2}, "energy_without_thermal_terms_by_ωB97M-V_kJ_per_mol": -47.6, "centre": "Zn6", "centre's_charge": 1.54, "centre's_neighbours": [{"atoms": "Zn6–O5", "group": "OH(Zn), which leaves", "length_ang": 2.928, "bond_order": 0, "charge": -1.08, "hydrogen_bonds_accepted": 1}, {"atoms": "Zn6–O7", "group": "OH", "length_ang": 1.946, "bond_order": 0.22, "charge": -1.07, "hydrogen_bonds_accepted": 1, "angle_from_the_leaving_atom": 78}, {"atoms": "Zn6–O8", "group": "OH₂", "length_ang": 2.075, "bond_order": 0.13, "charge": -0.85, "hydrogen_bonds_accepted": 0, "angle_from_the_leaving_atom": 76}, {"atoms": "Zn6–O9", "group": "OH", "length_ang": 1.963, "bond_order": 0.2, "charge": -1.0, "hydrogen_bonds_accepted": 2, "angle_from_the_leaving_atom": 83}, {"atoms": "Zn6–F10", "group": "F", "length_ang": 2.001, "bond_order": 0.12, "charge": -0.82, "hydrogen_bonds_accepted": 1, "angle_from_the_leaving_atom": 170}], "other_imaginary_modes_counted_as_real_per_cm": ["47i"]}, {"point": "the products' complex", "molecules": "ZnH₆O₄ + ZnH₄O₃F⁻ + 3 H₂O", "free_energy_at_25_C_kJ_per_mol": {"ωB97M-V": 8.4, "PBE0-D3(BJ)": 5.3, "r²SCAN-D4": -2.2, "LC-ωPBE-D3(BJ)": 16.8, "ωB97M-V in C-PCM": -0.8}, "energy_without_thermal_terms_by_ωB97M-V_kJ_per_mol": -78.2, "centre": "Zn6", "centre's_charge": 1.55, "centre's_neighbours": [{"atoms": "Zn6–O5", "group": "OH₂(Zn), which leaves", "length_ang": 3.597, "bond_order": 0, "charge": -0.87, "hydrogen_bonds_accepted": 0}, {"atoms": "Zn6–O7", "group": "OH₂", "length_ang": 2.076, "bond_order": 0.12, "charge": -0.86, "hydrogen_bonds_accepted": 0}, {"atoms": "Zn6–O9", "group": "OH", "length_ang": 1.962, "bond_order": 0.2, "charge": -1.02, "hydrogen_bonds_accepted": 2}, {"atoms": "Zn6–F10", "group": "F", "length_ang": 1.982, "bond_order": 0.13, "charge": -0.77, "hydrogen_bonds_accepted": 2}, {"atoms": "Zn6–O13", "group": "OH", "length_ang": 1.92, "bond_order": 0.24, "charge": -1.21, "hydrogen_bonds_accepted": 0}]}], "barrier": {"at_25_C_kJ_per_mol": {"ωB97M-V": 30.8, "PBE0-D3(BJ)": 32.6, "r²SCAN-D4": 29.5, "LC-ωPBE-D3(BJ)": 33.9, "ωB97M-V in C-PCM": 36.3}, "range_over_the_methods_kJ_per_mol": 6.8, "that_range_as_percent_of_ωB97M-V's_barrier": 22, "by_ωB97M-V_it_runs": "from intermediate 1 to saddle 2", "its_parts_by_ωB97M-V_kJ_per_mol": {"energy_in_a_vacuum": 71.9, "the_continuum": -28.2, "zero_point_energy": -10.8, "thermal_enthalpy": 1.3, "minus_T_times_entropy": -3.5}, "the_same_rise_by_the_structures'_B3LYP-D4_kJ_per_mol": 30.4}, "rates": [{"celsius": 25, "barrier_by_ωB97M-V_kJ_per_mol": 30.8, "log10_of_the_rate_per_second_with_1_mol_per_L_of_etchant": {"ωB97M-V": 7.4, "PBE0-D3(BJ)": 7.1, "r²SCAN-D4": 7.6, "LC-ωPBE-D3(BJ)": 6.9, "ωB97M-V in C-PCM": 6.4}}, {"celsius": 80, "barrier_by_ωB97M-V_kJ_per_mol": 39.5, "log10_of_the_rate_per_second_with_1_mol_per_L_of_etchant": {"ωB97M-V": 7.0, "PBE0-D3(BJ)": 7.5, "r²SCAN-D4": 8.6, "LC-ωPBE-D3(BJ)": 6.0, "ωB97M-V in C-PCM": 7.5}}], "net_reaction": {"about": "That bond's reaction with the neutral reagent, between separate molecules in the continuum with no explicit water, each at 1 mol/L but for water, which is pure. The form of [OH][Zn](<-[OH2])(<-[OH2])[O][Zn]([OH])(<-[OH2])<-[OH2] that is used has OH(Zn) and OH(Zn)(Zn) in place of the named form's O(Zn)(Zn) and OH₂(Zn), since none was found that is clearly lower by ωB97M-V. Against eight measured equilibria, ωB97M-V's net reactions are 28 kJ/mol (109%) too favourable for the four in which HF replaces a borate's OH, and 6 (47%) off on average for the rest. Against the NBS tables (Wagman et al., J. Phys. Chem. Ref. Data 11, Suppl. 2, 1982), ωB97M-V in SMD hydrates a lone HF 14 kJ/mol (43%) too weakly, and a water 4 kJ/mol (16%) too strongly, which by itself makes the side with HF too high.", "smiles": "F + [OH][Zn](<-[OH2])(<-[OH2])[O][Zn]([OH])(<-[OH2])<-[OH2] >> [OH][Zn](<-[OH2])(<-[OH2])[F] + [OH][Zn]([OH])(<-[OH2])<-[OH2]", "free_energy_at_25_C_kJ_per_mol": {"ωB97M-V": -2.6, "PBE0-D3(BJ)": 7.8, "r²SCAN-D4": 8.8, "LC-ωPBE-D3(BJ)": 1.1, "CCSD(T)": -6.8, "ωB97M-V in C-PCM": 21.1}, "energy_without_thermal_terms_by_ωB97M-V_kJ_per_mol": 31.6}, "other_saddles_or_held_points": {"about": "These are the structures' own B3LYP-D4 energies, with no thermal terms, above the reactants' complex. None is on the paths above.", "list": [{"between": ["intermediate 1", "an intermediate with the bond whole, and a new group other than water on the metal"], "is_a_saddle": true, "energy_kJ_per_mol": 32.4, "changing_bonds_ang": ["O–H 1.26", "O–H 1.54", "O–H 1.03", "O–H 1.17"]}, {"between": ["the products' complex", "an intermediate with the bond whole, and a new group other than water on the metal"], "is_a_saddle": true, "energy_kJ_per_mol": 45.3, "changing_bonds_ang": ["O–Zn 3.10"]}, {"between": ["the products' complex", "an intermediate with the bond broken, and no new group other than water on the metal"], "is_a_saddle": true, "energy_kJ_per_mol": 53.6, "changing_bonds_ang": ["Zn–F 3.34"]}, {"between": ["the reactants' complex", "an intermediate with the bond broken, and no new group other than water on the metal"], "is_a_saddle": true, "energy_kJ_per_mol": 58.4, "changing_bonds_ang": ["O–Zn 3.13"]}]}, "starts_in_the_search": 9866, "series": ["Zn(OH)(H₂O)₂ bound to a metal through O, in which what changes is the group that leaves", "Zn(OH)(H₂O)₂–OZn(OH)(H₂O)₂ with each etchant"], "structures_ang": {"the separate cluster": ["O -0.605 -3.624 -0.699", "Zn -0.295 -1.828 -0.171", "O -1.988 -0.972 0.653", "O 0.930 -1.546 1.468", "O 0.403 -0.329 -1.268", "Zn 0.330 1.320 -0.140", "O -1.556 1.515 0.321", "O 0.944 2.981 -1.228", "O 1.636 0.887 1.240", "H 0.027 -3.891 -1.382", "H -2.810 -1.234 0.212", "H -1.909 0.059 0.555", "H 1.707 -2.126 1.479", "H 1.834 2.918 -1.614", "H -1.686 2.044 1.121", "H -0.098 -0.233 -2.091", "H 0.359 3.230 -1.963", "H 1.492 1.397 2.049", "H 1.285 -0.569 1.457"], "the reactants' complex": ["O -1.941 -1.893 1.842", "Zn -0.814 -1.213 0.443", "O -1.742 0.278 -0.625", "O -0.255 -2.526 -1.037", "O 0.964 -0.542 0.928", "Zn 2.093 0.088 -0.580", "O 1.445 -0.982 -2.117", "O 1.391 2.028 -0.917", "O 3.985 0.342 -0.317", "F -0.787 2.461 0.282", "O -0.694 0.193 -3.124", "O -1.924 0.012 3.664", "O 0.125 1.579 2.611", "H -2.842 -2.044 1.521", "H -1.422 0.269 -1.568", "H -1.428 1.162 -0.258", "H -0.962 -2.743 -1.664", "H 0.462 -2.004 -1.567", "H 2.148 -1.325 -2.685", "H 1.243 2.207 -1.859", "H 0.511 2.231 -0.453", "H 4.416 -0.505 -0.140", "H -0.608 1.063 3.021", "H 0.179 -0.212 -2.837", "H -0.475 1.084 -3.435", "H 0.830 0.176 1.583", "H -1.675 -0.400 4.504", "H -1.961 -0.745 2.998", "H -0.261 1.962 1.783"], "saddle 1": ["O 1.972 -2.070 2.901", "Zn 1.202 -0.726 1.766", "O -0.727 -0.211 2.450", "O 1.966 1.081 1.529", "O 0.823 -1.342 -0.090", "Zn 0.455 -0.030 -1.512", "O 2.141 1.206 -1.034", "O 0.730 -0.446 -3.379", "O -0.825 1.560 -1.064", "F -1.873 -0.753 -1.366", "O -0.307 2.351 1.455", "O -1.631 -1.657 -3.847", "O -2.418 -1.632 0.965", "H 2.111 -1.718 3.791", "H -0.847 0.736 2.219", "H -1.414 -0.714 1.926", "H 2.711 1.286 2.110", "H 2.967 0.807 -1.346", "H 2.197 1.203 -0.015", "H 0.130 -2.017 -0.087", "H 0.873 0.368 -3.882", "H -0.689 1.914 -0.144", "H -1.600 0.954 -1.031", "H -0.340 3.266 1.770", "H 0.645 2.032 1.549", "H -1.917 -1.414 -2.935", "H -0.727 -1.240 -3.850", "H -2.244 -1.302 0.030", "H -3.364 -1.492 1.120"], "intermediate 1": ["O -2.183 2.253 -0.609", "Zn -0.599 1.154 -0.506", "O 1.085 1.480 0.430", "O -0.081 0.889 -2.527", "O -0.961 -0.751 0.033", "Zn 0.503 -1.897 -0.709", "O 2.091 -0.908 0.198", "O -2.563 1.958 -3.220", "O 0.482 -1.646 -2.625", "F 0.608 -3.618 0.155", "O 1.584 -2.549 2.445", "O 0.682 1.603 3.036", "O -0.600 -0.861 2.744", "H -2.005 3.167 -0.344", "H 1.798 0.056 0.329", "H 1.597 2.205 0.044", "H -0.903 1.102 -3.023", "H 0.140 -0.092 -2.681", "H 2.137 -1.313 1.093", "H -3.306 1.349 -3.343", "H -2.520 2.127 -2.229", "H -1.840 -1.041 -0.252", "H 1.328 -1.871 -3.038", "H 1.250 -3.104 1.703", "H 0.809 -1.976 2.663", "H 0.890 1.614 2.053", "H 1.538 1.491 3.476", "H -0.789 -0.827 1.771", "H -0.172 0.006 2.933"], "saddle 2": ["O 1.306 2.931 1.085", "Zn 2.154 1.057 1.346", "O 3.842 1.110 2.250", "O 0.784 0.274 2.670", "O 1.722 0.231 -0.354", "Zn -1.165 0.695 -0.499", "O -0.454 2.499 -0.663", "O -0.782 -0.515 -2.141", "O -1.160 -0.319 1.181", "F -3.121 0.836 -0.900", "O -3.407 -1.224 -2.441", "O 1.225 -2.092 -1.287", "O -0.580 -2.923 0.703", "H 0.905 3.288 1.892", "H 0.535 2.815 0.388", "H 4.566 1.136 1.609", "H -0.051 0.006 2.108", "H 1.093 -0.533 3.110", "H -1.173 3.147 -0.688", "H -0.097 -1.208 -1.955", "H -1.626 -0.976 -2.365", "H -2.017 -0.224 1.621", "H 1.901 0.832 -1.091", "H -3.684 -1.986 -1.910", "H -3.443 -0.443 -1.819", "H 1.535 -1.198 -0.896", "H 1.937 -2.412 -1.859", "H 0.094 -2.819 0.002", "H -0.839 -1.985 0.902"], "the products' complex": ["O -0.869 3.126 -1.196", "Zn 0.108 1.756 -0.257", "O 1.723 1.734 0.803", "O 0.437 0.429 -1.831", "O -1.260 0.752 0.921", "Zn 0.986 -2.056 0.793", "O 2.551 -0.702 0.631", "O -2.156 1.331 -2.775", "O -0.083 -1.907 -0.846", "F -0.044 -1.137 2.215", "O 1.252 0.963 3.377", "O -2.490 -0.819 -0.910", "O 1.777 -3.700 1.389", "H -1.391 3.665 -0.586", "H 2.273 0.283 0.669", "H 2.371 2.404 0.543", "H -0.298 0.605 -2.453", "H 0.279 -0.522 -1.501", "H 3.037 -0.809 -0.201", "H -2.423 0.618 -2.159", "H -1.809 2.058 -2.188", "H -1.862 0.244 0.319", "H 0.089 -2.646 -1.447", "H 1.475 1.369 2.504", "H 0.790 0.142 3.106", "H -1.640 -1.357 -0.907", "H -3.204 -1.427 -0.670", "H 1.198 -4.447 1.185", "H -0.817 0.048 1.473"]}, "run_times": ["search by a learned potential (OrbMol-v2) plus a model of solvation (29 atoms): 612 s on 32 vCPUs (AMD EPYC).", "convergence of saddles, with the descents to their ends, by B3LYP-D4 in C-PCM water, in PySCF, 6 runs (29 atoms): 557 to 1,172 s each on 16 vCPUs (AMD EPYC).", "relaxation of the lowest candidates by B3LYP-D4 in C-PCM water, in PySCF, 3 runs (29 atoms): 534 to 597 s each on 16 vCPUs (AMD EPYC, Intel Xeon).", "search by a learned potential (OrbMol-v2) plus a model of solvation, 8 runs (10 to 29 atoms): 84 to 2,870 s each on 16 vCPUs (AMD EPYC, Intel Xeon).", "vibrations by B3LYP-D4 in C-PCM water, in PySCF, 5 runs (29 atoms): 766 to 907 s each on 32 vCPUs (AMD EPYC).", "def2-TZVPD single points in PySCF, in four functionals in SMD water, and in ωB97M-V also in C-PCM and a vacuum, 9 runs (29 atoms): 632 to 910 s each on 8 vCPUs (AMD EPYC).", "relaxation of the lowest candidates by B3LYP-D4 in C-PCM water, in PySCF (19 atoms): 254 s on 8 vCPUs (AMD EPYC).", "vibrations by B3LYP-D4 in C-PCM water, in PySCF (19 atoms): 961 s on 16 vCPUs (AMD EPYC).", "relaxation of the lowest candidates by B3LYP-D4 in C-PCM water, in PySCF, 4 runs (2 to 11 atoms): 12 to 272 s each on 4 vCPUs (AMD EPYC, Intel Xeon).", "vibrations by B3LYP-D4 in C-PCM water, in PySCF, 4 runs (2 to 11 atoms): 7 to 200 s each on 4 vCPUs (AMD EPYC, Intel Xeon).", "search by a learned potential (OrbMol-v2) plus a model of solvation, 2 runs (2 to 10 atoms): 11 to 288 s each on 4 vCPUs (AMD EPYC).", "def2-TZVPD single points in PySCF, in four functionals in SMD water, and in ωB97M-V also in C-PCM and a vacuum, 5 runs (2 to 19 atoms): 11 to 429 s each on 4 vCPUs (AMD EPYC, Intel Xeon)."]}